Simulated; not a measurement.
{"formula": "La6FeAs2", "space_group": "P-62m", "property": "Bader charges", "method": {"name": "r²SCAN+rVV10, with Bader's analysis of the density", "program": "our DFT code", "known_error": "In our tests on over 100 crystals, our DFT code's and VASP's mean charges of an element differed by 0.01 e in the median, and by about 0.3 e at most, in perchlorates, where our DFT code's match a calculation with all the electrons."}, "notes": ["Sites are numbered by element in the order of the structure's list, and are given only where an element's atoms differ by 0.05 e or more.", "A Bader charge is not an oxidation state: in a salt it's usually smaller, and in an alloy it also counts how the atoms share the space.", "Our own script averages the atoms' charges, and gives any maximum of the density on a bond between two like atoms of a non-metal or metalloid to those atoms.", "Electrons between the atoms, as in an electride, count as an atom's unless the density has a maximum there.", "The remaining notes are on the crystal's structure and ground state.", "r²SCAN puts the magnetic metals Cr, Fe and Co too low in energy beside many of their compounds, so one that has been made can seem unstable, most of all where that element is among its competing phases.", "r²SCAN+rVV10 can give a metal moments that are too large, or that the real one lacks, and can choose the wrong order."], "caution": "The crystal's structure or ground state is in some doubt; see the notes after the results.", "values": {"mean_charges_e": {"La": 0.85, "Fe": -1.47, "As": -1.81}, "charges_of_unlike_sites_e": {"La1": 1.05, "La2": 0.64}, "mean_basin_volumes_Å3": {"La": 26.6, "Fe": 25.8, "As": 32.0}}, "structure": {"cell": {"a": 8.043, "c": 4.452}, "sites": [["La", "3f", 0.436, 0, 0], ["La", "3g", 0.7664, 0, 0.5], ["Fe", "1a", 0, 0, 0], ["As", "2d", "1/3", "2/3", 0.5]], "relaxed_in": "r²SCAN+rVV10", "starting_structure": "a calculated one from the Alexandria database"}, "ground_state": {"method": "r²SCAN+rVV10", "program": "our DFT code", "energy_above_hull_meV_per_atom": 93, "magnetic_order": "antiferromagnetic"}, "notes_on_the_results": {"notes": ["The remaining notes are on the crystal's structure and ground state.", "In its magnetic order, a distortion shifts atoms by up to 0.01 Å, which is averaged out in the structure that is given."]}, "run_times": {"this_property": ["Our DFT code, r²SCAN+rVV10 single point with Bader charges (18 atoms, 180 k-points, spin-polarised): 2.8 min on 16 vCPUs (AMD EPYC)."]}}